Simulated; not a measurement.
{"formula": "AgGeNbO5", "space_group": "C2/c", "property": "refractive index and optical absorption", "method": {"name": "r²SCAN by independent particles, moved to HSE06's gap, without excitons, local fields, phonons or spin–orbit coupling", "program": "dft", "known_error": "In our tests on 54 crystals with direct gaps over 1.2 eV, it missed the refractive index measured below the gap by 3% on average, while Abbe numbers were about a quarter too high, and absorption near the edge was often only half the measured."}, "notes": ["The onsets share the error of HSE06's gap. In our tests on 25 oxides of early transition metals to which it gave 2 to 4 eV, HSE06 missed the measured gap, mostly an edge of absorption, by 0.4 eV on average, and was usually too wide.", "Coordinates of k are in the reciprocal axes of the conventional cell.", "The remaining notes are on the crystal's structure and ground state.", "r²SCAN puts Cu's and Ag's filled d levels too high, so such a compound's gap is typically 0.8 to 1.5 eV too narrow, and can close."], "caution": "Some of these results are doubtful; see the notes after them.", "structure": {"cell": {"a": 6.872, "b": 9.044, "c": 7.458, "beta": 114.95}, "sites": [["Ag", "4e", 0, 0.3287, 0.25], ["Ge", "4e", 0, 0.6853, 0.25], ["Nb", "4a", 0, 0, 0], ["O", "4e", 0, 0.0629, 0.25], ["O", "8f", 0.0988, 0.2029, 0.6147], ["O", "8f", 0.1987, 0.4327, 0.9109]], "relaxed_in": "r²SCAN", "starting_structure": "a calculated one from the Alexandria database"}, "values": {"refractive_index_at_long_wavelengths": 2.07, "electronic_permittivity": 4.3, "refractive_index_at_589_nm": 2.14, "refractive_index_at_589_nm_by_polarisation": {"perpendicular to the bc plane": 2.1, "along b": 2.11, "along c": 2.22}, "birefringence_at_long_wavelengths": 0.103, "birefringence_at_589_nm": 0.128, "abbe_number": 21, "onset_of_direct_absorption_at_1_per_μm_eV": 3.67, "onset_above_band_gap_eV": 0.39, "onset_of_direct_absorption_at_10_per_μm_eV": 4.01, "direct_absorption_at_589_nm_per_μm": 0, "efficiency_of_an_ideal_solar_cell_0.5_μm_thick_by_direct_absorption_percent": 0.9}, "ground_state": {"method": "r²SCAN", "program": "dft", "energy_above_hull_meV_per_atom": 25, "magnetic_order": "none"}, "notes_on_the_results": {"notes": ["Every transition is moved up by 1.18 eV, which makes the least direct gap 3.39 eV, as in HSE06. The band gap in HSE06 is 3.28 eV, and without phonons nothing is absorbed between the two.", "The transition across r²SCAN's least direct gap, at a point near k = (0, 0.12, 0), is weak: its Kane energy 2|p|²/m is 0.01 eV, as a mean over polarisations. The first transition at that point whose mean Kane energy is 1 eV or more lies 2.28 eV higher.", "Some polarisation reaches 1 per μm at 3.66 eV, and at 3.77 eV all of them do, a spread of 0.11 eV. The first polarisation lies at 3° from c and the last along b, 90° apart.", "Up to 10 eV, the mean ε₂, smoothed, has peaks of 2.2 at 4.6 eV and 6.1 at 6.3 eV.", "Spin–orbit coupling, which is left out, narrows the band gap by 0.06 eV, and may move the onsets by as much."]}, "run_times": {"this_property": ["HSE06 single point with band energies (16 atoms, 45 k-points, bands at 8 k-points): 25 s on 16 vCPUs (AMD EPYC).", "r²SCAN single point with independent-particle optics, 2 runs (16 atoms, 84 k-points): 23 s (1 k-point for the optics, 33 empty bands) and 5.3 min (57 empty bands) on 4 vCPUs (AMD EPYC).", "Together these used 29 vCPU-minutes."]}}